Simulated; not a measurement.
{"formula": "Ni2FeGa", "space_group": "Fm-3m", "property": "optical response and colour of a metal", "method": {"name": "r²SCAN", "program": "dft", "known_error": "In our tests on 21 metals, its reflectance near 633 nm missed the measured one by 4 percentage points in the median, but by 19 to 28 in copper, TiN and AuAl₂, and in an earlier test by 38 in VN."}, "notes": ["The spectrum is that of independent particles, without local fields or spin–orbit coupling. The free electrons' damping isn't calculated, but taken as 0.1 eV. The transitions between bands are smeared by 0.1 eV, and their lifetimes, which would smooth peaks and dips, are left out.", "A reflectance is a flat surface's at normal incidence, and the colour is that of its mirror reflection in daylight. They and ε are means over polarisations. The film is free-standing and has that mean ε, and the sunlight is AM1.5G. The sphere is far smaller than the wavelength, and a value for a range is a mean over photon energy.", "These are the figures of the magnetic order that is given, and can change much with that order. The plasma energy and colour can be far off if the moments are false.", "The lowest plasmon is taken as the first energy at which ε₁ rises through zero with an ε₂ under 2, or under 5 if that zero is sharp. The strongest peak of energy loss can lie far higher. Over 8 eV ε₁ often grazes zero, so the plasmon can be many eV wide, and another zero could have counted. Its energy hasn't been tested against measurement.", "The remaining notes are on the crystal's structure and ground state.", "r²SCAN puts the magnetic metals Cr, Fe and Co too low in energy beside many of their compounds, so one that has been made can seem unstable, most of all where that element is among its competing phases.", "r²SCAN can give a metal moments that are too large, or that the real one lacks, and can choose the wrong order."], "values": {"unscreened_plasma_energy_of_free_electrons_eV": 6.43, "lowest_plasmon_eV": 15.42, "interband_onset_eV": null, "reflectance_percent": {"450 nm": 58, "550 nm": 56, "633 nm": 53, "650 nm": 52}, "permittivity_at_633_nm": {"ε1": 2.9, "ε2": 22}, "interband_ε2": {"0.5 eV": 27, "0.75 eV": 11, "1 eV": 9.0, "1.25 eV": 5.6, "1.5 eV": 11, "2 eV": 21, "3 eV": 10, "5 eV": 6.8}, "colour_CIELAB": {"L*": 79, "a*": -3, "b*": -2, "C*": 4}, "sunlight_absorbed_by_an_opaque_piece_percent": 39, "daylight_through_a_10_nm_film_percent": 20, "absorption_of_a_small_sphere_in_water_um2_per_um3": {"400 to 700 nm": 16, "700 to 1350 nm": 8.2}, "mean_interband_ε2_from_800_to_2500_nm": 10}, "structure": {"cell": {"a": 5.708}, "sites": [["Ni", "8c", 0.25, 0.25, 0.25], ["Fe", "4a", 0, 0, 0], ["Ga", "4b", 0.5, 0.5, 0.5]], "relaxed_in": "r²SCAN", "starting_structure": "a calculated one from the Open Quantum Materials Database"}, "ground_state": {"method": "r²SCAN", "program": "dft", "energy_above_hull_meV_per_atom": 29, "magnetic_order": "ferromagnetic"}, "notes_on_the_results": {"notes": ["The mean ε₁ first rises through zero at 1.43 eV, but with an ε₂ of 9.9 that is too damped to count as a plasmon. The lowest zero that is sharp, or has little loss, is the plasmon at 15.42 eV.", "Up to 8 eV, the mean ε₂ of the transitions between bands has local peaks of 23 at 2.3 eV and 8.2 at 6.8 eV. It is already over 1 at 0.3 eV, the lowest energy that is looked at, so no onset is given. A clear window, in which it stays under 1 just above the plasmon, is looked for only where the plasmon lies under 5 eV.", "Between 0.5 and 5 eV, a small sphere of it in water absorbs with its most prominent peak at 1.35 eV, where its cross-section for each volume is 18 μm² per μm³ and ε is −4.3 + 8.1i. By 5 eV that cross-section has risen further, to 62. The sphere's plasmon needs ε₁ near −3.5 and a small ε₂."]}, "run_times": {"this_property": ["r²SCAN single point with independent-particle optics (4 atoms, 17×17×17 k-mesh, 31 empty bands, spin-polarised): 5.4 min on 4 vCPUs (AMD EPYC)."]}}